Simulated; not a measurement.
{"material": "amorphous SiO₂/largely crystalline HfO₂ with an oxide layer of 75% Lu and 25% La", "family": "dipole layers between amorphous silica and largely crystalline hafnia", "design": {"dopant": "La", "codopant": "Lu", "share": 75}, "added_cations_1e14_per_cm2": {"La": 1.81, "Lu": 5.44}, "method": "Learned potentials made this structure. NEP89 quenched the two films, and PET-MAD relaxed them, and then, with every mass set to 25 u, melted the middle of the stack at 5000 K, held it at 3200 K for 4.5 ps, cooled it to 1400 K in 9 ps and then to 100 K, and relaxed it. r²SCAN at 500 eV (PAW, Γ point, dipole correction) then relaxed it for up to 12 steps, towards 0.12 eV/Å. Atoms tagged 0 stayed where the potentials put them, and those tagged 2 moved as one body. The undoped stacks' and crystalline oxides' values were calculated beforehand in the DFT code, with the same PAW files. A threshold shift is the vacuum step of a blank, which is the same stack with a layer of HfO₂, less this stack's.", "check_against_measurements": "This method missed its check: for six elements, differences between mean shifts were 0.32 V off, where 0.25 was allowed and predicting no change gives 0.44. That supports a large change's direction, and not its size. The other quantities are unchecked. No measured shift was compared for Lu.", "limits": "There is no silicon channel, gate metal or fixed charge, and the layer was put at the interface by hand. The potentials have no explicit long-range electrostatics. PET-MAD's energies favour large dipoles more than r²SCAN's do, so it probably exaggerates differences between layers. The slab's free faces can set its gap. The melt's height is fixed by an assumed volume for each oxide, which the added thickness mostly repeats.", "note": "This is one small glass. Its step scatters from glass to glass by 0.6 to 1.2 V, depending on the layer, so only the mean of many is a prediction. A state's shares are as the DFT code divides it among the atoms, and another division would give other shares.", "zero_of_the_shifts": "The blank only adds HfO₂ to HfO₂, which should shift nothing, yet its vacuum step lies 0.26 ± 0.05 V from that of the stack with no layer, for an unknown cause. So the zero of these shifts is unsure by about that much, and those from the blank were mostly more negative than the measured ones.", "threshold_shift_of_all_cells_V": {"mean": -0.294, "standard_error": 0.073, "cells": 128, "mean_from_the_stack_with_no_layer": -0.029}, "r2SCAN": {"vacuum_step_hafnia_less_silica_eV": -0.989, "slab_gap_eV": 4.183, "highest_filled_state_shares": {"Si": 0.0, "O": 0.95, "Hf": 0.05, "Lu": 0.0, "La": 0.0}, "lowest_empty_state_shares": {"Si": 0.02, "O": 0.41, "Hf": 0.39, "Lu": 0.12, "La": 0.06}, "threshold_shift_V": -1.093, "largest_force_left_eV_per_angstrom": 0.117, "dopants": {"La": {"effective_coordination_number": 3.65, "oxygen_bond_angstrom": 2.334, "share_of_its_oxygens_on_Si": 1.0, "share_of_its_oxygens_on_Hf": 0.0}, "Lu": {"effective_coordination_number": 5.57, "oxygen_bond_angstrom": 2.212, "share_of_its_oxygens_on_Si": 0.35, "share_of_its_oxygens_on_Hf": 0.69}}, "Si_O_Si_bridges": 40, "oxygens_on_one_Si": 16, "O_O_bonds": 0}, "structure_from_the_learned_potentials": {"cell_angstrom": [10.5, 10.5, 29.0], "elements": "Si Si Si O O Si O Si O O O O O Si O Si O Si O O O Si O O Si O O O O O Si Si Si O Si Si O Si O O O O Si O Si O O O O O Si Si O O O Si Si O O O Si O O Si O O O O O O O O Hf O O O Hf O O O O O O O O O O O Hf Hf O O O O Hf O Hf Hf Hf Hf Hf O O O O Hf O Hf O Hf Hf O O O O Hf O O Hf O Hf Hf Hf O O Hf Hf O Hf Hf O O O O Hf O O O O O O O O O O O Lu Lu O Lu La O O La O O Lu O Lu O O Lu O O", "tags": "10000010011110101010001000001111110011000001101000111111111011110110100012221221221222211111122111212121121212221121112221122111221221211122122111111111111111111111", "positions_angstrom": [[4.396, 9.024, 12.356], [4.351, 6.326, 8.719], [2.448, 8.462, 7.87], [2.838, 4.144, 6.03], [7.627, 9.33, 5.172], [5.653, 1.527, 7.619], [5.206, 0.659, 8.903], [7.677, 0.293, 5.866], [6.146, 0.677, 6.3], [5.051, 7.55, 12.581], [9.336, 9.13, 10.324], [3.655, 6.397, 10.192], [4.165, 5.104, 13.26], [7.079, 5.138, 5.972], [5.61, 2.347, 12.547], [1.261, 4.443, 6.28], [9.332, 4.821, 9.404], [0.442, 7.311, 6.221], [0.423, 4.137, 15.121], [1.574, 8.473, 6.486], [0.241, 3.421, 5.478], [9.214, 2.897, 5.795], [9.336, 3.651, 12.918], [8.537, 1.519, 5.136], [8.112, 7.9, 5.802], [5.745, 7.101, 8.56], [7.882, 7.853, 7.423], [10.353, 6.924, 7.671], [8.317, 0.454, 11.94], [9.999, 9.683, 13.374], [2.12, 7.028, 10.274], [9.475, 0.221, 10.769], [8.388, 9.75, 13.046], [1.127, 5.844, 9.883], [7.291, 6.694, 8.412], [4.309, 4.074, 6.708], [5.624, 1.032, 15.069], [5.132, 1.128, 13.529], [3.362, 9.729, 8.218], [4.557, 2.524, 7.021], [8.149, 4.062, 5.411], [8.451, 0.153, 7.284], [8.473, 1.536, 8.153], [9.733, 6.728, 11.711], [3.89, 0.0, 9.611], [7.405, 5.312, 7.564], [1.708, 8.272, 9.327], [3.285, 7.091, 7.784], [7.002, 2.208, 8.222], [9.685, 7.836, 5.368], [4.051, 5.469, 14.9], [8.7, 7.804, 11.03], [7.879, 6.93, 9.917], [6.63, 5.386, 12.144], [1.394, 10.48, 15.063], [0.314, 3.768, 13.522], [0.619, 6.547, 12.575], [8.959, 1.31, 9.656], [7.778, 9.928, 14.532], [4.376, 4.826, 8.143], [5.531, 6.079, 13.022], [4.141, 9.304, 10.745], [1.803, 7.356, 11.813], [0.077, 5.527, 8.69], [0.984, 4.418, 7.899], [3.184, 1.216, 10.407], [0.513, 7.105, 14.071], [9.368, 2.627, 7.393], [1.25, 2.446, 13.445], [7.318, 6.586, 5.238], [1.026, 5.926, 5.642], [5.529, 4.662, 5.783], [3.973, 1.12, 18.69], [3.831, 6.427, 22.042], [6.318, 1.181, 23.801], [3.831, 9.927, 22.043], [1.279, 2.839, 19.669], [6.36, 6.428, 21.844], [1.113, 6.423, 21.865], [5.122, 4.754, 20.145], [6.317, 4.679, 23.798], [3.519, 1.174, 23.862], [10.488, 3.078, 18.089], [8.758, 8.175, 23.864], [1.073, 4.674, 23.821], [6.318, 8.184, 23.794], [9.087, 2.92, 22.05], [10.405, 1.194, 20.15], [9.613, 8.197, 18.031], [7.016, 6.586, 16.506], [7.85, 8.382, 12.301], [7.641, 4.767, 19.901], [2.851, 6.85, 18.539], [6.36, 9.934, 21.84], [2.37, 6.424, 23.445], [0.567, 8.139, 16.45], [6.303, 3.049, 19.747], [1.308, 10.079, 19.823], [10.205, 1.172, 22.344], [9.058, 4.45, 18.544], [7.611, 9.926, 23.429], [3.817, 4.324, 15.95], [1.114, 9.926, 21.864], [8.365, 5.05, 16.723], [3.405, 9.044, 16.469], [2.369, 2.923, 23.444], [2.403, 2.187, 17.777], [10.202, 4.672, 22.347], [0.22, 8.111, 19.99], [7.611, 6.425, 23.431], [2.37, 9.925, 23.445], [9.087, 9.923, 22.048], [7.882, 2.65, 18.591], [5.917, 8.287, 16.458], [6.362, 2.924, 21.842], [6.394, 6.419, 19.775], [10.439, 6.174, 18.097], [8.262, 9.915, 17.309], [7.61, 2.922, 23.43], [3.518, 8.174, 23.861], [4.949, 4.677, 22.325], [4.303, 8.32, 18.091], [1.305, 6.237, 19.683], [1.115, 2.919, 21.862], [3.833, 2.926, 22.046], [2.193, 8.511, 15.15], [6.497, 10.145, 16.243], [7.851, 7.206, 18.557], [4.948, 8.178, 22.323], [4.95, 1.177, 22.324], [3.061, 6.682, 15.119], [1.074, 8.176, 23.822], [8.757, 4.672, 23.862], [0.144, 9.963, 18.204], [10.203, 8.175, 22.347], [5.226, 1.366, 20.243], [9.862, 1.362, 16.13], [5.161, 7.986, 20.026], [1.074, 1.176, 23.821], [8.76, 1.171, 23.863], [2.478, 1.276, 20.151], [9.088, 6.424, 22.052], [3.517, 4.676, 23.859], [1.059, 4.962, 12.639], [5.733, 6.042, 14.753], [3.022, 9.149, 13.253], [1.25, 2.162, 15.91], [3.897, 4.679, 18.076], [3.501, 1.354, 13.414], [10.299, 6.1, 15.843], [3.509, 3.002, 11.854], [5.486, 6.187, 17.878], [2.385, 4.499, 19.568], [8.113, 3.935, 11.143], [5.45, 10.143, 12.868], [3.062, 9.646, 19.017], [9.824, 9.861, 15.506], [10.424, 4.643, 20.204], [1.531, 0.317, 12.905], [0.447, 0.604, 11.156], [8.693, 7.589, 16.078], [9.299, 1.18, 18.148], [5.314, 10.359, 17.853], [5.014, 2.877, 18.221]]}, "structure_after_r2SCAN": {"cell_angstrom": [10.5, 10.5, 29.0], "elements": "Si Si Si O O Si O Si O O O O O Si O Si O Si O O O Si O O Si O O O O O Si Si Si O Si Si O Si O O O O Si O Si O O O O O Si Si O O O Si Si O O O Si O O Si O O O O O O O O Hf O O O Hf O O O O O O O O O O O Hf Hf O O O O Hf O Hf Hf Hf Hf Hf O O O O Hf O Hf O Hf Hf O O O O Hf O O Hf O Hf Hf Hf O O Hf Hf O Hf Hf O O O O Hf O O O O O O O O O O O Lu Lu O Lu La O O La O O Lu O Lu O O Lu O O", "tags": "10000010011110101010001000001111110011000001101000111111111011110110100012221221221222211111122111212121121212221121112221122111221221211122122111111111111111111111", "positions_angstrom": [[4.518, 9.06, 12.275], [4.351, 6.326, 8.719], [2.448, 8.462, 7.87], [2.838, 4.144, 6.03], [7.627, 9.33, 5.172], [5.653, 1.527, 7.619], [5.193, 0.691, 8.908], [7.677, 0.293, 5.866], [6.146, 0.677, 6.3], [5.173, 7.593, 12.516], [9.319, 9.16, 10.22], [3.669, 6.386, 10.19], [4.218, 5.161, 13.156], [7.079, 5.138, 5.972], [5.725, 2.409, 12.313], [1.261, 4.443, 6.28], [9.321, 4.818, 9.411], [0.442, 7.311, 6.221], [0.522, 4.198, 14.972], [1.574, 8.473, 6.486], [0.241, 3.421, 5.478], [9.214, 2.897, 5.795], [9.391, 3.622, 12.837], [8.537, 1.519, 5.136], [8.112, 7.9, 5.802], [5.745, 7.101, 8.56], [7.882, 7.853, 7.423], [10.353, 6.924, 7.671], [8.379, 0.485, 11.885], [10.102, 9.704, 13.249], [2.138, 7.034, 10.247], [9.512, 0.224, 10.702], [8.484, 9.769, 12.97], [1.149, 5.852, 9.853], [7.291, 6.694, 8.412], [4.309, 4.074, 6.708], [5.815, 1.205, 14.884], [5.268, 1.23, 13.365], [3.362, 9.729, 8.218], [4.557, 2.524, 7.021], [8.149, 4.062, 5.411], [8.451, 0.153, 7.284], [8.473, 1.536, 8.153], [9.799, 6.812, 11.628], [3.9, -0.02, 9.605], [7.405, 5.312, 7.564], [1.712, 8.286, 9.32], [3.285, 7.091, 7.784], [7.002, 2.208, 8.222], [9.685, 7.836, 5.368], [4.111, 5.535, 14.79], [8.726, 7.835, 10.966], [7.882, 6.955, 9.896], [6.67, 5.375, 12.036], [1.52, 10.579, 14.892], [0.383, 3.813, 13.382], [0.66, 6.6, 12.494], [8.964, 1.354, 9.648], [7.891, 9.994, 14.443], [4.376, 4.826, 8.143], [5.608, 6.104, 12.929], [4.247, 9.262, 10.666], [1.867, 7.404, 11.777], [0.063, 5.52, 8.696], [0.984, 4.418, 7.899], [3.156, 1.131, 10.462], [0.563, 7.141, 13.988], [9.368, 2.627, 7.393], [1.366, 2.524, 13.244], [7.318, 6.586, 5.238], [1.026, 5.926, 5.642], [5.529, 4.662, 5.783], [4.087, 1.274, 18.56], [3.963, 6.602, 21.888], [6.45, 1.356, 23.647], [3.963, 10.102, 21.889], [1.393, 2.988, 19.514], [6.493, 6.603, 21.69], [1.246, 6.598, 21.711], [5.226, 4.93, 19.993], [6.45, 4.854, 23.644], [3.651, 1.348, 23.708], [10.593, 3.246, 17.944], [8.89, 8.35, 23.71], [1.205, 4.849, 23.667], [6.45, 8.359, 23.64], [9.22, 3.095, 21.896], [10.521, 1.358, 19.989], [9.732, 8.338, 17.892], [7.131, 6.737, 16.378], [7.902, 8.412, 12.252], [7.74, 4.938, 19.756], [2.968, 7.014, 18.42], [6.492, 10.109, 21.686], [2.502, 6.6, 23.29], [0.691, 8.262, 16.324], [6.407, 3.218, 19.599], [1.417, 10.24, 19.664], [10.338, 1.347, 22.19], [9.167, 4.6, 18.422], [7.743, 10.1, 23.275], [3.836, 4.392, 15.836], [1.247, 10.1, 21.71], [8.474, 5.191, 16.599], [3.536, 9.149, 16.305], [2.502, 3.098, 23.29], [2.493, 2.301, 17.646], [10.335, 4.847, 22.193], [0.34, 8.272, 19.848], [7.743, 6.6, 23.277], [2.502, 10.1, 23.291], [9.22, 10.098, 21.894], [8.0, 2.802, 18.478], [6.046, 8.435, 16.284], [6.495, 3.098, 21.688], [6.504, 6.591, 19.628], [10.556, 6.316, 17.974], [8.358, 10.086, 17.163], [7.743, 3.097, 23.276], [3.65, 8.35, 23.707], [5.081, 4.852, 22.171], [4.423, 8.487, 17.951], [1.422, 6.396, 19.547], [1.247, 3.094, 21.708], [3.966, 3.101, 21.892], [2.297, 8.604, 15.031], [6.612, 10.296, 16.106], [7.959, 7.373, 18.411], [5.08, 8.353, 22.169], [5.083, 1.352, 22.17], [3.136, 6.759, 15.008], [1.206, 8.351, 23.668], [8.889, 4.847, 23.708], [0.25, 10.106, 18.047], [10.336, 8.35, 22.192], [5.363, 1.52, 20.088], [10.027, 1.498, 15.972], [5.29, 8.163, 19.883], [1.207, 1.351, 23.667], [8.893, 1.346, 23.709], [2.599, 1.431, 20.02], [9.22, 6.599, 21.898], [3.649, 4.851, 23.705], [1.088, 5.016, 12.506], [5.799, 6.078, 14.658], [3.141, 9.212, 13.143], [1.431, 2.246, 15.728], [4.006, 4.853, 17.953], [3.638, 1.473, 13.329], [10.394, 6.169, 15.751], [3.545, 3.087, 11.742], [5.593, 6.356, 17.735], [2.485, 4.655, 19.409], [8.069, 3.764, 11.118], [5.547, 10.217, 12.751], [3.16, 9.802, 18.852], [9.954, 9.983, 15.381], [10.534, 4.803, 20.065], [1.67, 0.376, 12.723], [0.5, 0.589, 11.018], [8.822, 7.714, 15.964], [9.419, 1.34, 17.98], [5.397, 10.5, 17.694], [5.115, 3.041, 18.081]]}, "run_times": ["melt and quench of 2 cells with the learned potential PET-MAD, 64 runs (164 atoms): 2,063 to 4,478 s each on 4 vCPUs (AMD EPYC, Intel Xeon).", "r²SCAN relaxation, 128 runs (164 atoms): 134 to 1,118 s each on 16 vCPUs (AMD EPYC, Intel Xeon).", "HSE06 single point, 4 runs (164 atoms): 460 to 933 s each on 16 vCPUs (AMD EPYC, Intel Xeon)."]}